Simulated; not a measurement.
{"formula": "Fe5Cu", "space_group": "Cmmm", "property": "orbital make-up of the electronic states", "method": {"name": "r²SCAN, with Löwdin's projections of the states", "program": "our DFT code", "known_error": "In our tests on 61 crystals, our DFT code and VASP agreed within 0.05 eV on a centre and 1 point on a share nine times in ten, but another choice of orbitals often changes a share by 10 to 60% of itself, and typically moves a centre by 0.1 eV, or by 0.3 for an early metal's d and 0.7 for a metal's p."}, "notes": ["Our DFT code projects the states on free atoms' orbitals, made orthogonal by Löwdin's method, and our own script averages over energy, so counts and shares are approximate.", "A shell's centre is the mean energy of the middle 80% of its filled states, over all its element's atoms, and its marks are the means around their 10% and 90% points. Its count includes its share of the bonds, so a formally empty shell has one too.", "Energies are from the Fermi level, and states are counted down to −12 eV. A shell may have gaps between its marks, so its centre is a mean and needn't be a level. Weight in a distant band can pull a mark far out, and the centre too.", "Densities of states are of both spins, and are converged to about 5%, except beside narrow peaks and in dips. Those at the Fermi level are averaged over about 0.1 eV, so beside a steep edge they take in its tail.", "The rest of the states lies in shells that aren't named, such as most elements' outer s, or in no orbital, as between the atoms. Most metals' empty p shells aren't projected on, so their neighbours' counts and shares take in part of that weight.", "The remaining notes are on the crystal's structure and ground state.", "r²SCAN puts the magnetic metals Cr, Fe and Co too low in energy beside many of their compounds, so one that has been made can seem unstable, most of all where that element is among its competing phases.", "r²SCAN can give a metal moments that are too large, or that the real one lacks, and can choose the wrong order."], "structure": {"cell": {"a": 4.02, "b": 11.987, "c": 2.929}, "sites": [["Fe", "2a", 0, 0, 0], ["Fe", "4i", 0, 0.3311, 0], ["Fe", "4j", 0, 0.1649, 0.5], ["Cu", "2c", 0.5, 0, 0.5]], "relaxed_in": "r²SCAN", "starting_structure": "a calculated one from the Alexandria database"}, "values": {"filled_shells": {"Fe 3d": {"electrons_per_atom": 6.8, "centre_eV": -2.49, "lower_mark_eV": -4.6, "upper_mark_eV": -0.7}, "Cu 3d": {"electrons_per_atom": 9.7, "centre_eV": -3.44, "lower_mark_eV": -4.7, "upper_mark_eV": -2.0}}, "states_at_the_fermi_level_per_eV_per_atom": 0.83, "mean_states_per_eV_per_atom_in_ranges_from_the_fermi_level": {"−1.5 to 0 eV": 1.18, "−0.3 to 0 eV": 0.85, "0 to 0.3 eV": 0.68, "0 to 1.5 eV": 0.56}, "shares_at_the_fermi_level_percent": {"Fe 3d": 77, "Cu 3d": 7, "the rest": 16}, "states_at_the_fermi_level_per_eV_per_atom_of_its_element": {"Fe 3d": 0.76, "Cu 3d": 0.33}}, "ground_state": {"method": "r²SCAN", "program": "our DFT code", "energy_above_hull_meV_per_atom": 77, "magnetic_order": "ferromagnetic"}, "notes_on_the_results": {"notes": ["Within 1.5 eV of the Fermi level the density of states, per eV and atom and averaged over about 0.1 eV, is highest (1.63) at the lower end of that range. Within 1.5 eV of the Fermi level it is lowest (0.33) at +0.55 eV."]}, "run_times": {"this_property": ["Our DFT code, r²SCAN single point with density of states (6 atoms, 972 k-points, 6,358-point k-mesh for the density of states, spin-polarised): 1.7 min on 16 vCPUs (Intel Xeon)."]}}